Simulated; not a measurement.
{"formula": "NaCaUCl6", "space_group": "P-31c", "property": "Bader charges", "method": {"name": "r²SCAN+U (U = 1 eV on uranium), with Bader's analysis of the density", "program": "our DFT code", "known_error": "In our tests on over 100 crystals, our DFT code's and VASP's mean charges of an element differed by 0.01 e in the median, and by about 0.3 e at most, in perchlorates, where our DFT code's match a calculation with all the electrons."}, "notes": ["A Bader charge is not an oxidation state: in a salt it's usually smaller, and in an alloy it also counts how the atoms share the space.", "Our own script averages the atoms' charges, and gives any maximum of the density on a bond between two like atoms of a non-metal or metalloid to those atoms.", "The values leave out spin–orbit coupling.", "The remaining notes are on the crystal's structure and ground state.", "The ground state's moments on uranium are the spins alone, without the orbital moments that spin–orbit coupling brings. The real moments on uranium, and their order, may be quite different, or they may vanish.", "In our tests on UO₂, CeO₂ and CeF₃, the gap in r²SCAN+U was about 1 to 3 eV too narrow (against the measured gaps in Chen and Kaltsoyannis, J. Phys. Chem. C 126, 11426, 2022; Lukens et al., Chemical Science, 2023; and Itoh et al., Journal of Luminescence, 2009).", "With spin–orbit coupling a gap in r²SCAN+U is usually too narrow, so it needn't be nearer the real one than the gap without.", "r²SCAN+U can choose the wrong magnetic order, or give one to a crystal that really has none."], "caution": "The crystal's structure or ground state is in some doubt; see the notes after the results.", "values": {"mean_charges_e": {"Na": 0.9, "Ca": 1.6, "U": 2.14, "Cl": -0.77}, "mean_basin_volumes_Å3": {"Na": 10.2, "Ca": 13.2, "U": 21.9, "Cl": 35.8}}, "structure": {"cell": {"a": 7.077, "c": 12.137}, "sites": [["Na", "2b", 0, 0, 0], ["Ca", "2c", "1/3", "2/3", 0.25], ["U", "2d", "2/3", "1/3", 0.25], ["Cl", "12i", 0.0043, 0.3468, 0.1271]], "relaxed_in": "r²SCAN+U (U = 1 eV on uranium)", "starting_structure": "a calculated one from the Alexandria database"}, "ground_state": {"method": "r²SCAN+U", "program": "our DFT code", "energy_above_hull_meV_per_atom": 43, "magnetic_order": "ferromagnetic", "kind_of_order_is_decided_in_this_method": false}, "notes_on_the_results": {"notes": ["The remaining notes are on the crystal's structure and ground state.", "The magnetic order is undecided, since the lowest states are too close to rank with confidence. The spins lie 7.1 Å or more apart and hardly couple, so they would be paramagnetic at all but the lowest temperatures.", "The gap depends on the order: in r²SCAN+U and on the same k-points, another state, with opposed spins and no net moment, has a gap that is 0.06 eV wider."]}, "run_times": {"this_property": ["Our DFT code, r²SCAN+U single point with Bader charges (18 atoms, 75 k-points, spin-polarised): 30 s on 16 vCPUs (Intel Xeon)."]}}